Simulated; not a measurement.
{"formula": "PdSeO3", "space_group": "C2/m", "property": "point defect", "of": {"defect": "N on O's site", "site": ["O", "4i", 0.1136, 0, 0.8655]}, "method": {"name": "r²SCAN+rVV10 supercell at one k-point, searched from several starting structures in PBEsol, corrected for its size, and set against HSE06's band edges", "program": "VASP 6.6.1, with our DFT code for the band edges and the permittivity, our DFT code for the search for higher spins, and pydefect 0.10.1 for the correction", "known_error": "Twenty-four acceptors' levels were 0.26 eV from measured ones on average, and mostly too deep; formation energies were 0.5 eV off for Schottky and Frenkel pairs, nearly all in halides, and a like calculation of neutral oxygen vacancies was 0.8 eV off."}, "caution": "Some of these results are doubtful; see the notes after them.", "structure": {"cell": {"a": 6.582, "b": 7.082, "c": 7.017, "beta": 117.35}, "sites": [["Pd", "4e", 0.25, 0.25, 0], ["Se", "4i", 0.1691, 0, 0.3556], ["O", "4i", 0.1136, 0, 0.8655], ["O", "8j", 0.2244, 0.3083, 0.7096]], "relaxed_in": "r²SCAN+rVV10", "starting_structure": "a calculated one from the Materials Project"}, "values": {"host_band_gap_eV": 2.19, "stable_charges": null, "transition_levels": [{"charges": "+1/0", "above_valence_band_eV": null, "below_conduction_band_eV": null}, {"charges": "0/-1", "above_valence_band_eV": 1.79, "below_conduction_band_eV": 0.4}], "formation_energy_with_fermi_level_at_valence_band_top_eV": {"+1": null, "0": 2.62, "-1": 4.42}, "formation_energy_with_fermi_level_in_mid_gap_eV": 2.62, "growth_for_these_energies": {"chemical_potentials_from_elements_at_0_K_eV": {"N": -1.03, "O": -0.92}, "in_equilibrium_with": ["the phases into which the crystal would decompose, in its place", "N₂ gas at 1000 K and 1 bar", "solid PdO from the Materials Project", "solid PdSe₂O₅ from the Materials Project", "solid PdSe from the Materials Project"]}, "unpaired_electrons": {"+1": null, "0": 1, "-1": 0}, "capture_of_a_carrier": {"charge_before": -1, "captures": "hole", "zero_phonon_line_eV": 1.79, "relaxation_energy_eV": 0.46, "mean_phonon_energy_meV": 65, "huang_rhys_factor": null, "classical_barrier_to_nonradiative_capture_eV": null, "emission_peak_if_radiative_eV": 1.33, "emission_width_at_300_K_eV": 0.44}}, "ground_state": {"method": "r²SCAN+rVV10", "program": "our DFT code", "energy_above_hull_meV_per_atom": 7, "magnetic_order": "none"}, "notes_on_the_results": {"notes": ["Charges from +1 to −1 were calculated, in a supercell of 50 atoms whose images lie 9.7 Å apart. There, at one mean-value k-point, away from Γ, VASP relaxed ten defect structures with PBEsol, and then, with r²SCAN+rVV10, the best at each charge that the defect held. A relaxation stops, often at its first step in the second functional, once it is predicted to gain under 4 meV more in the first or 8 meV in the second, and that gain is counted. One that runs out of steps may have up to 50 meV left. The size correction (after Kumagai and Oba) uses a static permittivity of 5.1 to 7.6 by axis. Of two sites it is on the one that is lowest at a charge of −1, by 0.56 eV in PBEsol. Its other charges were started only there, and on another site its levels may differ.", "Aligned by the mean electrostatic potential, HSE06's valence-band top lies 0.85 eV below r²SCAN+rVV10's, and its conduction-band bottom 0.64 eV above r²SCAN+rVV10's, whose gap is 0.70 eV with the supercell's settings. Unless it is said below, a deep level stays put while those edges move, so its depth changes by that edge's shift.", "At a charge of −1, it has 1 Se at 1.76 Å and 2 Pd at 1.96 Å, where O had 1 Se at 1.79 Å and 2 Pd at 2.01 Å. At a charge of 0, with one unpaired electron and 51% of the atoms' spin on one N, it has 1 Se at 1.85 Å and 2 Pd at 1.91 Å, where O had 1 Se at 1.79 Å and 2 Pd at 2.01 Å. At a charge of +1, it has 2 Pd at 1.88 Å and 1 Se at 1.91 Å, where O had 1 Se at 1.79 Å and 2 Pd at 2.01 Å.", "By these energies the crystal can't form from O₂ at 1000 K and 1 bar (−1.10 eV for O), so, of the growths that its competing phases allow, the one that needs the least of that gas is taken, whether or not it is the best. These energies put the crystal 7 meV per atom above its competing phases of other formulas, which is within the functional's error, so it is taken as level with them, which narrows the chemical potentials' range or fixes them.", "Where a closed shell's last filled and first empty orbitals lay close in energy and were at least partly localised, our DFT code relaxed it in r²SCAN+rVV10 both without spin and as a triplet. For the charge of +1, where they lay 0.16 eV apart, the triplet puts a hole into the valence band, and so isn't counted as a state of the defect; its total energy is 0.03 eV higher than the closed shell's. With the true, wider gap the defect might hold such a triplet, so the spin at +1 is unsure in r²SCAN+rVV10. For the charge of −1, where they lay 0.52 eV apart, the triplet puts an electron into the conduction band, and so isn't counted as a state of the defect; its total energy is 0.32 eV higher than the closed shell's. No state with opposed spins and no net moment was sought.", "At a charge of −1 the defect can capture a hole from the valence-band top, which frees 1.79 eV. The atoms then move, by 2.6 amu^½ Å in mass-weighted distance, and give 0.46 eV to phonons, so the emission peaks at 1.33 eV. Of that relaxation, 0.10 eV is the correction for the cell's size, mostly for the ions' polarisation beyond it. The motion and its forces are only those within the cell. By the forces that set off that motion, the phonons' mean energy is 65 meV. That makes the band 0.41 eV wide at half its height in the cold, and 0.44 eV at 300 K. The classical barrier to capture and the Huang–Rhys factor are too sensitive to the small forces that were left on the initial structure to be given. Any error in HSE06's gap passes into these energies. Stiff modes rule the phonons' mean energy, so a Huang–Rhys factor made from it would be a lower bound. In our tests in GaN, this method's emission peaks were 0.15 to 0.9 eV too low.", "Not every starting structure settled in the search for a distortion that traps a hole at a charge of −1, so a lower state at a charge of 0 may have been missed.", "This method gives each carrier all of its band edge's move from r²SCAN to HSE06, or none of it, though a carrier may really take a part. Carriers that several atoms near the defect share are given none, which may leave the calculated state too low at a charge of +1. So the energy at a charge of +1 turns on that, and isn't settled. That leaves the list of stable charges and the level (+1/0) unsettled.", "These further numbers aren't settled. At a charge of 0 the search for a trapped hole found one that is bound by 1.35 eV, but its level reached the gap's other edge, where this method can't follow it. The distortion that traps the hole costs 0.17 eV, so that its light would peak at 0.67 eV.", "The level (0/−1) lies inside r²SCAN's own conduction band, and would leave the gap if it moved with that edge to HSE06's. Only the nearest neighbours are listed, so longer bonds may be left out.", "With two or more holes, this defect may have a lower structure than the search found, since the atoms around it can then bond or move in more ways than were tried. So the values that this is likeliest to change aren't given, and the others are for the structures that were found.", "The remaining notes are on the crystal's structure and ground state.", "In our tests on compounds of Rh, Ir, Pd, Pt or Au with oxygen or a halogen, so narrow a gap in r²SCAN+rVV10 was typically 45 to 65% narrower than HSE06's, which may itself be too wide."]}, "run_times": {"this_property": ["Our DFT code, r²SCAN single point, 2 runs (10 atoms): 7 s (64 k-points) and 10 s (288 k-points) on 4 vCPUs (AMD EPYC).", "Our DFT code, r²SCAN single point with band energies (10 atoms, 144 k-points, bands at 258 k-points): 8 s on 16 vCPUs (AMD EPYC).", "Our DFT code, r²SCAN single point with band energies, 2 runs (10 atoms, 144 k-points): 7 s (bands at 22 k-points) and 11 s (bands at 4 k-points) on 4 vCPUs.", "Our DFT code, HSE06 single point with band energies (10 atoms, 128 k-points, bands at 2 k-points): 52 s on 16 vCPUs (AMD EPYC).", "Our DFT code, r²SCAN DFPT Γ-point phonons, permittivity and Born charges with their ground state (10 atoms, 288 k-points, further k-points of its own for the field's response): 3.7 min on 16 vCPUs (Intel Xeon).", "pydefect, finite-size charge corrections, 19 runs: 2 to 3 s each on 4 vCPUs (AMD EPYC), summing to 46 s.", "Our DFT code, r²SCAN+rVV10 relaxation of a supercell's atoms, to compare its spins, 4 runs (50 atoms, 1 k-point): from 61 s (3 steps) to 4.2 min (spin-polarised, 5 steps) on 4 vCPUs (Intel Xeon), summing to 11 min.", "Its runs, timed or not, include those on the perfect crystal, and any on an element, but not those behind its hull of competing phases."]}}